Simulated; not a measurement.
{"material": "amorphous SiO₂/largely crystalline HfO₂ with an oxide layer of W, at 3.6×10¹⁴ cations/cm²", "family": "thinner and thicker dipole layers between amorphous silica and largely crystalline hafnia", "design": {"dopant": "W", "codopant": null, "share": 50, "cations": 4}, "added_cations_1e14_per_cm2": {"W": 3.63}, "method": "Learned potentials made this structure. NEP89 quenched the two films, and PET-MAD relaxed them, and then, with every mass set to 25 u, melted the middle of the stack at 5000 K, held it at 3200 K for 4.5 ps, cooled it to 1400 K in 9 ps and then to 100 K, and relaxed it. r²SCAN at 500 eV (PAW, Γ point, dipole correction) then relaxed it for up to 12 steps, towards 0.12 eV/Å. Atoms tagged 0 stayed where the potentials put them, and those tagged 2 moved as one body. The undoped stacks' and crystalline oxides' values were calculated beforehand in the DFT code, with the same PAW files. A threshold shift is the vacuum step of a blank, which is the same stack with a layer of HfO₂, less this stack's. The blank's layer has as many cations as this one. What HSE06 adds to the blank is taken from a blank with eight. No cell was tested for whether bonds still join the silica to the hafnia.", "check_against_measurements": "At this dose the method failed its check. With La, Al and Y, mean shifts from the blank were 0.165 V off, where predicting no shift gives 0.166, though the three came out in the measured order. From the stack with no layer, which wasn't the check's zero, they were 0.05 V off. The measured values were interpolated or scaled from other doses, and the other elements and quantities are unchecked at this one. No measured shift was compared for W.", "limits": "There is no silicon channel, gate metal or fixed charge, and the layer was put at the interface by hand. The potentials have no explicit long-range electrostatics. PET-MAD's energies favour large dipoles more than r²SCAN's do, so it probably exaggerates differences between layers. The slab's free faces can set its gap. The melt's height is fixed by an assumed volume for each oxide, which the added thickness mostly repeats.", "note": "This is one small glass. Its step scatters from glass to glass by 0.6 to 1.2 V, depending on the layer, so only the mean of many is a prediction. A state's shares are as the DFT code divides it among the atoms, and another division would give other shares.", "zero_of_the_shifts": "The blank only adds HfO₂ to HfO₂, which should shift nothing, yet its vacuum step lies 0.21 ± 0.05 V from that of the stack with no layer, for an unknown cause. So the zero of these shifts is unsure by about that much, and those from the blank were mostly more negative than the measured ones. This layer's mean shift is negative from the blank and positive from the stack with no layer, so the calculation doesn't show which way it moves a threshold.", "threshold_shift_of_all_cells_V": {"mean": -0.189, "standard_error": 0.075, "cells": 126, "mean_from_the_stack_with_no_layer": 0.023}, "r2SCAN": {"vacuum_step_hafnia_less_silica_eV": -1.462, "slab_gap_eV": 3.016, "highest_filled_state_shares": {"O": 0.95, "Si": 0.0, "Hf": 0.05, "W": 0.0}, "lowest_empty_state_shares": {"O": 0.39, "Si": 0.0, "Hf": 0.1, "W": 0.51}, "threshold_shift_V": -0.176, "largest_force_left_eV_per_angstrom": 0.108, "dopants": {"W": {"effective_coordination_number": 4.45, "oxygen_bond_angstrom": 1.829, "share_of_its_oxygens_on_Si": 0.06, "share_of_its_oxygens_on_Hf": 0.89}}, "Si_O_Si_bridges": 45, "oxygens_on_one_Si": 6, "O_O_bonds": 0}, "HSE06_on_that_structure": {"vacuum_step_hafnia_less_silica_eV": -1.529, "slab_gap_eV": 4.033}, "structure_from_the_learned_potentials": {"cell_angstrom": [10.5, 10.5, 29.0], "elements": "O O Si O Si O Si O O O O Si O Si O O Si O O O O O O Si O O O O Si O O O Si Si Si O O Si O O Si O Si O O Si Si O O Si O Si Si O Si Si O O O O O O O O O O O Si O O Si Si O O Hf Hf O O O Hf Hf O O O O Hf Hf O Hf O Hf Hf O O O O O O O Hf Hf O O O O O O O O O Hf Hf O O O Hf Hf O O Hf O Hf O O O O Hf O Hf Hf O Hf Hf O O O O O Hf O Hf O O O O W W O O W O O O O W O O O O O", "tags": "0000110011101101010100000011000010000101101100111010111101000110010010101112212211121221222121112122111121111221121212222122211122211222121212211111111111111111", "positions_angstrom": [[2.664, 7.051, 7.641], [5.564, 3.476, 8.112], [6.219, 0.589, 7.142], [2.446, 10.055, 9.052], [4.125, 4.023, 12.013], [6.097, 9.588, 9.807], [6.163, 3.412, 6.611], [1.375, 8.033, 5.608], [8.349, 10.346, 10.769], [6.713, 7.075, 10.296], [9.95, 8.243, 11.824], [8.824, 4.387, 7.43], [4.867, 3.585, 19.851], [6.245, 1.823, 12.375], [7.292, 1.156, 8.254], [0.682, 5.7, 11.486], [5.41, 6.345, 6.118], [4.179, 7.422, 9.787], [6.736, 7.254, 5.809], [0.272, 10.18, 10.218], [0.376, 8.959, 7.859], [8.032, 5.595, 8.109], [9.531, 3.603, 8.67], [0.558, 3.048, 8.692], [3.46, 4.846, 8.69], [6.916, 9.828, 6.407], [6.43, 1.57, 10.767], [7.736, 2.208, 12.96], [0.179, 8.973, 6.261], [4.008, 6.889, 5.424], [3.392, 2.081, 8.712], [5.607, 4.732, 5.794], [0.976, 4.082, 11.609], [7.649, 8.38, 6.6], [3.836, 6.4, 8.568], [9.908, 4.815, 6.289], [5.872, 1.86, 6.145], [9.766, 9.864, 11.427], [5.21, 6.528, 7.717], [1.246, 7.775, 10.01], [8.724, 3.53, 13.184], [7.77, 8.082, 8.21], [5.481, 8.191, 10.425], [9.307, 6.656, 9.934], [9.162, 8.438, 5.962], [3.307, 0.58, 8.09], [7.898, 6.812, 9.182], [10.317, 0.051, 12.786], [10.161, 3.468, 12.372], [0.934, 4.253, 6.183], [2.481, 3.924, 12.272], [4.21, 3.451, 8.976], [7.088, 0.404, 9.846], [5.565, 0.46, 12.982], [1.113, 9.212, 9.255], [4.47, 9.752, 13.025], [0.987, 2.714, 5.562], [4.43, 3.467, 10.538], [1.383, 4.032, 7.713], [1.86, 5.415, 5.55], [4.829, 0.07, 7.838], [1.084, 3.245, 10.203], [7.757, 4.792, 12.793], [2.594, 0.757, 6.635], [7.766, 3.491, 6.63], [5.195, 2.999, 12.792], [0.278, 0.039, 5.754], [2.464, 6.873, 6.021], [4.905, 8.664, 11.883], [0.528, 1.597, 7.943], [0.055, 7.05, 10.852], [1.073, 1.298, 6.414], [4.787, 5.492, 12.168], [6.626, 4.902, 15.478], [8.806, 5.057, 19.474], [2.462, 8.675, 23.155], [0.992, 8.678, 21.762], [7.869, 7.141, 16.582], [8.962, 8.686, 21.555], [2.464, 1.673, 23.155], [6.33, 6.96, 18.399], [9.741, 10.43, 19.809], [7.753, 6.848, 19.808], [1.316, 10.426, 23.576], [8.285, 3.016, 17.51], [2.463, 5.171, 23.153], [10.38, 3.424, 22.04], [10.09, 3.432, 19.89], [7.717, 5.176, 23.139], [3.761, 6.924, 23.525], [5.126, 6.925, 22.05], [3.629, 5.202, 19.571], [3.76, 10.424, 23.53], [7.566, 3.43, 19.949], [4.641, 8.976, 14.443], [4.04, 10.15, 16.631], [8.963, 1.675, 21.557], [9.845, 5.432, 17.614], [0.995, 5.174, 21.756], [5.124, 10.425, 22.052], [1.17, 6.26, 18.144], [2.166, 8.326, 14.894], [4.836, 10.116, 19.663], [1.95, 4.625, 18.809], [3.709, 8.679, 21.569], [4.859, 8.273, 17.76], [2.394, 6.934, 19.7], [7.172, 5.12, 18.102], [4.662, 3.29, 16.908], [6.238, 8.676, 21.756], [5.127, 3.424, 22.049], [8.881, 1.927, 19.372], [10.263, 6.87, 19.753], [6.24, 1.673, 21.763], [9.16, 3.714, 14.735], [10.382, 6.925, 22.038], [3.47, 8.597, 19.352], [9.013, 6.928, 23.508], [6.57, 10.423, 23.574], [7.715, 8.676, 23.141], [8.966, 5.177, 21.554], [6.162, 5.581, 13.631], [1.316, 3.425, 23.576], [9.012, 10.428, 23.518], [3.712, 1.672, 21.569], [7.028, 7.475, 13.96], [1.159, 9.865, 14.086], [9.544, 8.837, 14.834], [7.718, 1.674, 23.145], [10.378, 10.428, 22.042], [3.76, 3.421, 23.525], [6.201, 3.27, 18.402], [8.423, 4.566, 16.334], [6.24, 5.176, 21.755], [6.571, 3.429, 23.57], [1.319, 6.922, 23.571], [4.952, 6.986, 19.949], [9.011, 3.427, 23.51], [8.966, 8.514, 19.491], [3.712, 5.171, 21.569], [5.788, 10.215, 17.899], [0.994, 1.676, 21.76], [6.572, 6.927, 23.569], [7.236, 8.951, 18.551], [6.965, 9.723, 15.973], [3.666, 8.446, 15.977], [0.633, 10.356, 17.747], [2.378, 5.224, 16.395], [6.779, 1.32, 18.538], [4.093, 4.884, 16.163], [10.34, 1.425, 17.882], [1.994, 10.132, 18.885], [4.738, 5.614, 17.888], [2.872, 10.211, 13.087], [7.89, 8.37, 15.278], [1.158, 0.063, 16.011], [4.515, 6.819, 15.7], [10.11, 8.858, 17.735], [4.297, 4.626, 14.434], [2.392, 7.931, 17.392]]}, "structure_after_r2SCAN": {"cell_angstrom": [10.5, 10.5, 29.0], "elements": "O O Si O Si O Si O O O O Si O Si O O Si O O O O O O Si O O O O Si O O O Si Si Si O O Si O O Si O Si O O Si Si O O Si O Si Si O Si Si O O O O O O O O O O O Si O O Si Si O O Hf Hf O O O Hf Hf O O O O Hf Hf O Hf O Hf Hf O O O O O O O Hf Hf O O O O O O O O O Hf Hf O O O Hf Hf O O Hf O Hf O O O O Hf O Hf Hf O Hf Hf O O O O O Hf O Hf O O O O W W O O W O O O O W O O O O O", "tags": "0000110011101101010100000011000010000101101100111010111101000110010010101112212211121221222121112122111121111221121212222122211122211222121212211111111111111111", "positions_angstrom": [[2.664, 7.051, 7.641], [5.564, 3.476, 8.112], [6.219, 0.589, 7.142], [2.446, 10.055, 9.052], [4.143, 3.963, 12.029], [6.115, 9.547, 9.79], [6.163, 3.412, 6.611], [1.375, 8.033, 5.608], [8.368, 10.295, 10.782], [6.729, 7.037, 10.289], [10.01, 8.198, 11.847], [8.824, 4.387, 7.43], [4.988, 3.332, 19.834], [6.257, 1.72, 12.371], [7.292, 1.156, 8.254], [0.697, 5.659, 11.472], [5.41, 6.345, 6.118], [4.185, 7.407, 9.794], [6.736, 7.254, 5.809], [0.29, 10.15, 10.248], [0.376, 8.959, 7.859], [8.032, 5.595, 8.109], [9.531, 3.603, 8.67], [0.558, 3.048, 8.692], [3.46, 4.846, 8.69], [6.916, 9.828, 6.407], [6.427, 1.498, 10.763], [7.756, 2.101, 12.941], [0.179, 8.973, 6.261], [4.008, 6.889, 5.424], [3.392, 2.081, 8.712], [5.607, 4.732, 5.794], [0.996, 4.041, 11.601], [7.649, 8.38, 6.6], [3.836, 6.4, 8.568], [9.908, 4.815, 6.289], [5.872, 1.86, 6.145], [9.791, 9.825, 11.459], [5.21, 6.528, 7.717], [1.266, 7.754, 9.995], [8.752, 3.412, 13.161], [7.77, 8.082, 8.21], [5.506, 8.154, 10.418], [9.326, 6.668, 9.925], [9.162, 8.438, 5.962], [3.307, 0.58, 8.09], [7.914, 6.808, 9.176], [10.34, -0.033, 12.845], [10.175, 3.412, 12.332], [0.934, 4.253, 6.183], [2.495, 3.878, 12.277], [4.21, 3.451, 8.976], [7.112, 0.356, 9.838], [5.581, 0.372, 13.009], [1.12, 9.201, 9.256], [4.512, 9.637, 13.054], [0.987, 2.714, 5.562], [4.449, 3.482, 10.532], [1.383, 4.032, 7.713], [1.86, 5.415, 5.55], [4.829, 0.07, 7.838], [1.108, 3.221, 10.192], [7.782, 4.683, 12.815], [2.594, 0.757, 6.635], [7.766, 3.491, 6.63], [5.206, 2.897, 12.754], [0.278, 0.039, 5.754], [2.464, 6.873, 6.021], [4.968, 8.59, 11.891], [0.528, 1.597, 7.943], [0.086, 7.02, 10.842], [1.073, 1.298, 6.414], [4.814, 5.423, 12.245], [6.702, 4.719, 15.493], [8.916, 4.779, 19.471], [2.578, 8.397, 23.145], [1.108, 8.4, 21.751], [8.019, 6.917, 16.594], [9.079, 8.408, 21.544], [2.58, 1.395, 23.144], [6.44, 6.702, 18.398], [9.883, 10.146, 19.799], [7.87, 6.575, 19.799], [1.432, 10.148, 23.565], [8.39, 2.774, 17.485], [2.579, 4.893, 23.142], [10.496, 3.146, 22.029], [10.197, 3.16, 19.875], [7.833, 4.898, 23.129], [3.877, 6.646, 23.514], [5.242, 6.647, 22.039], [3.741, 4.937, 19.563], [3.876, 10.146, 23.52], [7.678, 3.162, 19.936], [4.735, 8.824, 14.448], [4.138, 9.905, 16.668], [9.079, 1.397, 21.547], [9.956, 5.18, 17.612], [1.111, 4.896, 21.746], [5.24, 10.147, 22.041], [1.28, 6.018, 18.148], [2.264, 8.103, 14.874], [4.964, 9.844, 19.663], [2.05, 4.376, 18.814], [3.825, 8.401, 21.559], [4.99, 8.018, 17.735], [2.517, 6.679, 19.69], [7.272, 4.859, 18.098], [4.768, 3.051, 16.91], [6.354, 8.398, 21.745], [5.243, 3.146, 22.038], [8.992, 1.651, 19.362], [10.382, 6.597, 19.752], [6.357, 1.395, 21.752], [9.222, 3.542, 14.706], [10.498, 6.648, 22.027], [3.591, 8.34, 19.339], [9.13, 6.65, 23.497], [6.686, 10.145, 23.563], [7.832, 8.399, 23.13], [9.082, 4.899, 21.544], [6.204, 5.455, 13.686], [1.432, 3.147, 23.565], [9.128, 10.15, 23.507], [3.828, 1.394, 21.558], [7.149, 7.32, 13.992], [1.178, 9.629, 14.101], [9.715, 8.589, 14.833], [7.834, 1.396, 23.135], [10.494, 10.15, 22.032], [3.877, 3.143, 23.514], [6.319, 3.0, 18.39], [8.523, 4.343, 16.343], [6.357, 4.898, 21.744], [6.687, 3.151, 23.56], [1.435, 6.645, 23.56], [5.07, 6.716, 19.94], [9.127, 3.149, 23.5], [9.076, 8.237, 19.482], [3.828, 4.893, 21.558], [5.909, 9.958, 17.897], [1.11, 1.398, 21.75], [6.688, 6.649, 23.558], [7.346, 8.688, 18.566], [7.133, 9.513, 16.003], [3.76, 8.218, 15.954], [0.748, 10.091, 17.774], [2.476, 4.964, 16.39], [6.918, 1.055, 18.531], [4.193, 4.648, 16.166], [10.448, 1.162, 17.892], [2.114, 9.862, 18.908], [4.827, 5.392, 17.871], [2.904, 10.036, 13.125], [8.047, 8.159, 15.307], [1.249, -0.206, 16.031], [4.614, 6.592, 15.647], [10.223, 8.591, 17.732], [4.371, 4.382, 14.442], [2.501, 7.68, 17.376]]}, "run_times": ["melt and quench of 2 cells with the learned potential PET-MAD, 64 runs (160 atoms): 2,167 to 4,503 s each on 4 vCPUs (AMD EPYC, Intel Xeon).", "r²SCAN relaxation, 128 runs (160 atoms): 120 to 863 s each on 16 vCPUs (AMD EPYC, Intel Xeon).", "HSE06 single point, 4 runs (160 atoms): 440 to 1,287 s each on 16 vCPUs (AMD EPYC, Intel Xeon)."]}